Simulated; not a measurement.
{"formula": "Sr3CaSn4O12", "space_group": "Pm", "property": "infrared spectrum", "method": {"name": "r²SCAN, from the harmonic vibrations at Γ and the Born charges", "program": "dft", "known_error": "In our tests of r²SCAN on 200 measured infrared and Raman lines of 41 crystals, half of the frequencies were within 1.6% and nine in ten within 7%, soft ones worst, but no intensity was compared with a measurement."}, "notes": ["By symmetry, the optical modes are 32A′ + 25A″, seen in both Raman and infrared spectra.", "Only a few kinds of bond are examined in naming a mode's motion, so it may also stretch others.", "The lines are at their harmonic, transverse frequencies. Stability away from Γ wasn't calculated. Intensities are areas, averaged over directions and for a mole of the formula as it's written. A relative one has the largest as 100. Brackets give the direction of the field that is absorbed. Only the main shares of the kinetic energy are given.", "The values leave out spin–orbit coupling.", "The remaining notes are on the crystal's structure and ground state.", "The gap in r²SCAN is typically 20 to 30% too narrow, by our tests."], "caution": "Some of these results are doubtful; see the notes after them.", "structure": {"cell": {"a": 5.672, "b": 8.047, "c": 5.721, "beta": 89.93}, "sites": [["Sr", "1a", 0, 0, 0], ["Sr", "1a", 0.4836, 0, 0.4932], ["Sr", "1b", 0.4975, 0.5, 0.5594], ["Ca", "1b", 0.9841, 0.5, 0.0738], ["Sn", "2c", 0.4922, 0.2523, 0.0279], ["Sn", "2c", 0.993, 0.2517, 0.5307], ["O", "1a", 0.5627, 0, 0.0372], ["O", "1a", 0.9206, 0, 0.5507], ["O", "1b", 0.0632, 0.5, 0.4916], ["O", "1b", 0.4007, 0.5, 0.0158], ["O", "2c", 0.2069, 0.2113, 0.244], ["O", "2c", 0.2836, 0.2151, 0.7393], ["O", "2c", 0.708, 0.288, 0.3127], ["O", "2c", 0.787, 0.299, 0.8224]], "relaxed_in": "r²SCAN", "starting_structure": "a calculated one from the Materials Project"}, "values": {"infrared_active_lines": 57, "strongest_line_cm-1": 618, "its_intensity_km_per_mol": 1710, "total_intensity_km_per_mol": 14752, "highest_polar_longitudinal_frequency_cm-1": 745, "lines": [{"frequency_cm-1": 100, "symmetry": "A″ (∥ b)", "relative_intensity": 2, "raman_active": true, "kinetic_energy": "Sr 45%, Sn 27%, O 17%"}, {"frequency_cm-1": 107, "symmetry": "A′ (⊥ b)", "relative_intensity": 1, "raman_active": true, "kinetic_energy": "Sr 86%"}, {"frequency_cm-1": 117, "symmetry": "A′ (⊥ b)", "relative_intensity": 5, "raman_active": true, "kinetic_energy": "Sr 42%, O 33%"}, {"frequency_cm-1": 118, "symmetry": "A′ (⊥ b)", "relative_intensity": 2, "raman_active": true, "kinetic_energy": "Sr 75%, O 15%"}, {"frequency_cm-1": 121, "symmetry": "A″ (∥ b)", "relative_intensity": 9, "raman_active": true, "kinetic_energy": "Sn 66%, O 28%"}, {"frequency_cm-1": 123, "symmetry": "A′ (⊥ b)", "relative_intensity": 2, "raman_active": true, "kinetic_energy": "Sr 41%, O 36%, Ca 17%"}, {"frequency_cm-1": 135, "symmetry": "A″ (∥ b)", "relative_intensity": 1, "raman_active": true, "kinetic_energy": "Sn 51%, Sr 30%"}, {"frequency_cm-1": 137, "symmetry": "A′ (⊥ b)", "relative_intensity": 0, "raman_active": true, "kinetic_energy": "Sr 69%, Ca 16%"}, {"frequency_cm-1": 147, "symmetry": "A″ (∥ b)", "relative_intensity": 11, "raman_active": true, "kinetic_energy": "Sr 56%, Ca 20%"}, {"frequency_cm-1": 151, "symmetry": "A″ (∥ b)", "relative_intensity": 12, "raman_active": true, "kinetic_energy": "Sr 71%, Sn 17%"}, {"frequency_cm-1": 155, "symmetry": "A′ (⊥ b)", "relative_intensity": 10, "raman_active": true, "kinetic_energy": "Sr 70%"}, {"frequency_cm-1": 156, "symmetry": "A″ (∥ b)", "relative_intensity": 0, "raman_active": true, "kinetic_energy": "Sn 85%"}, {"frequency_cm-1": 159, "symmetry": "A″ (∥ b)", "relative_intensity": 2, "raman_active": true, "kinetic_energy": "O 78%"}, {"frequency_cm-1": 164, "symmetry": "A′ (⊥ b)", "relative_intensity": 20, "raman_active": true, "kinetic_energy": "Sr 53%, Sn 21%, O 17%"}, {"frequency_cm-1": 170, "symmetry": "A′ (⊥ b)", "relative_intensity": 0, "raman_active": true, "kinetic_energy": "O 65%, Sr 24%"}, {"frequency_cm-1": 174, "symmetry": "A″ (∥ b)", "relative_intensity": 4, "raman_active": true, "kinetic_energy": "Sr 52%, Ca 31%"}, {"frequency_cm-1": 183, "symmetry": "A′ (⊥ b)", "relative_intensity": 14, "raman_active": true, "kinetic_energy": "Ca 44%, O 22%, Sr 22%"}, {"frequency_cm-1": 204, "symmetry": "A′ (⊥ b)", "relative_intensity": 1, "raman_active": true, "kinetic_energy": "O 32%, Ca 28%, Sr 20%"}, {"frequency_cm-1": 211, "symmetry": "A′ (⊥ b)", "relative_intensity": 6, "raman_active": true, "kinetic_energy": "Sn 56%, O 31%"}, {"frequency_cm-1": 225, "symmetry": "A″ (∥ b)", "relative_intensity": 0, "raman_active": true, "kinetic_energy": "O 87%"}, {"frequency_cm-1": 232, "symmetry": "A′ (⊥ b)", "relative_intensity": 7, "raman_active": true, "kinetic_energy": "O 59%, Sn 29%"}, {"frequency_cm-1": 243, "symmetry": "A′ (⊥ b)", "relative_intensity": 53, "raman_active": true, "kinetic_energy": "O 60%, Sn 37%"}, {"frequency_cm-1": 244, "symmetry": "A″ (∥ b)", "relative_intensity": 63, "raman_active": true, "kinetic_energy": "O 50%, Sn 47%"}, {"frequency_cm-1": 247, "symmetry": "A′ (⊥ b)", "relative_intensity": 18, "raman_active": true, "kinetic_energy": "O 90%"}, {"frequency_cm-1": 257, "symmetry": "A′ (⊥ b)", "relative_intensity": 3, "raman_active": true, "kinetic_energy": "O 79%"}, {"frequency_cm-1": 258, "symmetry": "A″ (∥ b)", "relative_intensity": 0, "raman_active": true, "kinetic_energy": "Sn 74%, O 23%"}, {"frequency_cm-1": 264, "symmetry": "A″ (∥ b)", "relative_intensity": 0, "raman_active": true, "kinetic_energy": "Sn 79%, O 19%"}, {"frequency_cm-1": 265, "symmetry": "A′ (⊥ b)", "relative_intensity": 0, "raman_active": true, "kinetic_energy": "Sn 60%, O 36%"}, {"frequency_cm-1": 275, "symmetry": "A′ (⊥ b)", "relative_intensity": 18, "raman_active": true, "kinetic_energy": "Sn 40%, O 33%"}, {"frequency_cm-1": 285, "symmetry": "A′ (⊥ b)", "relative_intensity": 84, "raman_active": true, "kinetic_energy": "O 60%, Sn 36%"}, {"frequency_cm-1": 286, "symmetry": "A″ (∥ b)", "relative_intensity": 0, "raman_active": true, "kinetic_energy": "O 88%"}, {"frequency_cm-1": 292, "symmetry": "A′ (⊥ b)", "relative_intensity": 13, "raman_active": true, "kinetic_energy": "O 91%"}, {"frequency_cm-1": 315, "symmetry": "A″ (∥ b)", "relative_intensity": 8, "raman_active": true, "kinetic_energy": "O 87%"}, {"frequency_cm-1": 330, "symmetry": "A′ (⊥ b)", "relative_intensity": 20, "raman_active": true, "kinetic_energy": "O 87%"}, {"frequency_cm-1": 334, "symmetry": "A″ (∥ b)", "relative_intensity": 0, "raman_active": true, "kinetic_energy": "O 81%, Sn 16%"}, {"frequency_cm-1": 339, "symmetry": "A′ (⊥ b)", "relative_intensity": 29, "raman_active": true, "kinetic_energy": "O 73%, Sn 24%"}, {"frequency_cm-1": 341, "symmetry": "A″ (∥ b)", "relative_intensity": 73, "raman_active": true, "kinetic_energy": "O 78%, Sn 20%"}, {"frequency_cm-1": 349, "symmetry": "A′ (⊥ b)", "relative_intensity": 70, "raman_active": true, "kinetic_energy": "O 71%, Sn 27%"}, {"frequency_cm-1": 368, "symmetry": "A′ (⊥ b)", "relative_intensity": 1, "raman_active": true, "kinetic_energy": "O 93%"}, {"frequency_cm-1": 386, "symmetry": "A′ (⊥ b)", "relative_intensity": 0, "raman_active": true, "kinetic_energy": "O 92%"}, {"frequency_cm-1": 393, "symmetry": "A′ (⊥ b)", "relative_intensity": 0, "raman_active": true, "kinetic_energy": "O 86%"}, {"frequency_cm-1": 408, "symmetry": "A″ (∥ b)", "relative_intensity": 0, "raman_active": true, "kinetic_energy": "O 100%"}, {"frequency_cm-1": 414, "symmetry": "A′ (⊥ b)", "relative_intensity": 0, "raman_active": true, "kinetic_energy": "O 98%"}, {"frequency_cm-1": 442, "symmetry": "A′ (⊥ b)", "relative_intensity": 0, "raman_active": true, "kinetic_energy": "O 100%"}, {"frequency_cm-1": 461, "symmetry": "A′ (⊥ b)", "relative_intensity": 7, "raman_active": true, "kinetic_energy": "O 82%, Sn 17%"}, {"frequency_cm-1": 494, "symmetry": "A″ (∥ b)", "relative_intensity": 0, "raman_active": true, "kinetic_energy": "O 100%", "motion": "stretches Sn–O"}, {"frequency_cm-1": 499, "symmetry": "A″ (∥ b)", "relative_intensity": 0, "raman_active": true, "kinetic_energy": "O 100%", "motion": "stretches Sn–O"}, {"frequency_cm-1": 502, "symmetry": "A′ (⊥ b)", "relative_intensity": 0, "raman_active": true, "kinetic_energy": "O 100%", "motion": "stretches Sn–O"}, {"frequency_cm-1": 612, "symmetry": "A″ (∥ b)", "relative_intensity": 1, "raman_active": true, "kinetic_energy": "O 95%", "motion": "stretches Sn–O"}, {"frequency_cm-1": 618, "symmetry": "A′ (⊥ b)", "relative_intensity": 100, "raman_active": true, "kinetic_energy": "O 95%", "motion": "stretches Sn–O"}, {"frequency_cm-1": 621, "symmetry": "A″ (∥ b)", "relative_intensity": 17, "raman_active": true, "kinetic_energy": "O 95%", "motion": "stretches Sn–O"}, {"frequency_cm-1": 627, "symmetry": "A″ (∥ b)", "relative_intensity": 72, "raman_active": true, "kinetic_energy": "O 95%", "motion": "stretches Sn–O"}, {"frequency_cm-1": 635, "symmetry": "A″ (∥ b)", "relative_intensity": 2, "raman_active": true, "kinetic_energy": "O 95%", "motion": "stretches Sn–O"}, {"frequency_cm-1": 641, "symmetry": "A′ (⊥ b)", "relative_intensity": 91, "raman_active": true, "kinetic_energy": "O 95%", "motion": "stretches Sn–O"}, {"frequency_cm-1": 694, "symmetry": "A″ (∥ b)", "relative_intensity": 5, "raman_active": true, "kinetic_energy": "O 98%", "motion": "stretches Sn–O"}, {"frequency_cm-1": 723, "symmetry": "A′ (⊥ b)", "relative_intensity": 0, "raman_active": true, "kinetic_energy": "O 100%", "motion": "stretches Sn–O"}, {"frequency_cm-1": 743, "symmetry": "A″ (∥ b)", "relative_intensity": 0, "raman_active": true, "kinetic_energy": "O 100%", "motion": "stretches Sn–O"}]}, "ground_state": {"method": "r²SCAN", "program": "dft", "energy_above_hull_meV_per_atom": 8, "magnetic_order": "none"}, "notes_on_the_results": {"notes": ["The second strongest line, at 641 cm⁻¹, is 91% as strong as the strongest, so a small error could make them change places.", "The Born charges, as means over directions and each element's atoms, are 2.48 for Sr, 2.47 for Ca, 4.28 for Sn and −2.25 for O. A line's dipole needn't follow from the mean Born charges, since their principal values run from −3.11 to −1.73 for O."]}, "run_times": {"this_property": ["r²SCAN DFPT Γ-point phonons, permittivity and Born charges with their ground state (20 atoms, 60 k-points, further k-points of its own for the field's response): 89 s on 16 vCPUs (AMD EPYC)."]}}